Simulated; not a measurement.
{"formula": "BiFeTaO6", "space_group": "P4_2nm", "property": "phonon spectrum", "method": {"name": "harmonic phonons by finite displacements in r²SCAN+U", "program": "Our DFT code for the forces and phonopy 4.13 for the interpolation, with our own scripts for the force constants and sums", "known_error": "In our tests of r²SCAN, 11 of 136 crystals with a measured structure had an imaginary mode, and in 7 crystals whose lowest mode was at 20i to 73i cm⁻¹, VASP's lay within 9 cm⁻¹ of it."}, "notes": ["The force constants are from frozen waves at 8 distinct wavevectors, on a superlattice that is at least 9 Å across.", "Its magnetic state has less symmetry than its space group, as has any distortion that comes with it, which can split modes, and where it makes two kinds of one named point, the softer is listed.", "The electrons are smeared by 0.15 eV, which weakens any anomaly that comes from the Fermi surface.", "The zone's boundary is listed only where a wave doubles the cell.", "r²SCAN can invent an imaginary mode in a magnetic metal: in our test it gave a stable ferromagnet (hcp Co) a large one, in two programs.", "The k-points can move a metal's low modes far: in our tests a denser mesh raised one by half in one metal, and made a large imaginary one real in another.", "The dispersion's lines are in the reciprocal axes of the conventional cell, and run from Γ up to the wave that doubles the primitive cell. A point with * is interpolated, which is least sure for the lowest branches, and can make a real mode imaginary. On a superlattice under 10 Å across, a low mode with * can be off by half or more, as one was in our test of HfVGe. The moments make some equivalent directions unlike. Each line is only one of those, and its indices don't say which.", "A negative frequency is an imaginary one.", "The vibrations are calculated without spin–orbit coupling, which can shift them with such heavy atoms.", "The remaining notes are on the crystal's structure and ground state.", "r²SCAN+U can choose the wrong magnetic order, or give one to a crystal that really has none."], "caution": "Some of these results are doubtful; see the notes after them.", "structure": {"cell": {"a": 4.801, "c": 9.684}, "sites": [["Bi", "2a", 0, 0, 0], ["Fe", "2a", 0, 0, 0.3277], ["Ta", "2a", 0, 0, 0.6677], ["O", "4c", 0.1769, 0.1769, 0.4976], ["O", "4c", 0.203, 0.203, 0.8097], ["O", "4c", 0.2055, 0.2055, 0.1755]], "relaxed_in": "r²SCAN+U (U = 2.5 eV on Fe)", "starting_structure": "a calculated one from the Alexandria database"}, "values": {"has_imaginary_modes": true, "most_imaginary_frequency_cm-1": -362, "most_imaginary_at": "R", "highest_frequency_cm-1": 780, "optical_frequencies_at_gamma_cm-1": [57, 57, 94, 103, 103, 126, 144, 145, 157, 182, 188, 201, 201, 216, 216, 220, 238, 239, 240, 245, 249, 250, 251, 251, 284, 289, 291, 333, 333, 369, 370, 370, 388, 399, 411, 412, 427, 432, 454, 465, 490, 490, 522, 566, 568, 574, 576, 599, 617, 766, 780], "frequencies_at_zone_boundary_cm-1": {"R": [-362, -340, 76, 76, 87, 87, 108, 109, 126, 126, 129, 129, 167, 167, 172, 173, 197, 199, 220, 222, 227, 228, 246, 247, 259, 261, 278, 279, 291, 293, 320, 321, 332, 333, 378, 382, 401, 402, 429, 430, 441, 449, 472, 482, 518, 524, 541, 543, 552, 552, 648, 654, 757, 758], "X": [-359, -331, 70, 70, 90, 90, 108, 108, 121, 122, 124, 124, 154, 155, 187, 187, 210, 211, 221, 222, 233, 234, 248, 248, 253, 253, 275, 275, 293, 294, 318, 320, 349, 350, 359, 363, 398, 401, 430, 433, 450, 457, 468, 477, 518, 521, 540, 540, 552, 556, 648, 653, 757, 758], "Z": [42, 42, 50, 50, 97, 97, 97, 97, 145, 145, 147, 147, 152, 152, 191, 191, 226, 226, 233, 233, 235, 235, 243, 243, 253, 253, 262, 262, 290, 290, 338, 338, 367, 367, 381, 381, 408, 408, 414, 414, 432, 432, 489, 489, 513, 513, 565, 565, 574, 574, 609, 609, 774, 774], "M": [43, 43, 64, 64, 81, 81, 103, 103, 138, 138, 177, 177, 189, 189, 202, 202, 220, 220, 228, 228, 252, 252, 258, 258, 277, 277, 288, 288, 296, 296, 299, 299, 347, 347, 359, 359, 394, 394, 416, 416, 433, 433, 451, 451, 493, 493, 563, 563, 572, 572, 652, 652, 762, 762], "A": [43, 43, 66, 66, 97, 97, 106, 114, 158, 158, 163, 165, 166, 167, 198, 199, 212, 213, 219, 221, 242, 253, 256, 262, 284, 294, 295, 295, 296, 302, 304, 304, 335, 353, 356, 366, 378, 380, 419, 422, 433, 441, 449, 469, 488, 488, 558, 564, 571, 575, 642, 663, 759, 764]}, "dispersion_cm-1": {"(ζ, 0, 0)": {"ζ = 0": [0, 0, 0, 57, 57, 94, 103, 103, 126, 144, 145, 157, 182, 188, 201, 201, 216, 216, 220, 238, 239, 240, 245, 249, 250, 251, 251, 284, 289, 291, 333, 333, 369, 370, 370, 388, 399, 411, 412, 427, 432, 454, 465, 490, 490, 522, 566, 568, 574, 576, 599, 617, 766, 780], "ζ = 1/4*": [-233, -165, 48, 55, 70, 82, 89, 94, 109, 120, 130, 134, 153, 166, 174, 193, 211, 218, 219, 221, 226, 242, 244, 248, 253, 265, 268, 275, 276, 303, 308, 322, 326, 356, 381, 390, 399, 405, 420, 421, 443, 461, 474, 494, 509, 512, 547, 567, 570, 577, 610, 621, 765, 773], "ζ = 11/24*": [-347, -339, 69, 70, 89, 90, 107, 108, 119, 122, 124, 126, 151, 158, 183, 191, 209, 213, 220, 223, 232, 236, 245, 252, 253, 253, 272, 276, 289, 298, 313, 326, 342, 354, 357, 369, 398, 401, 430, 435, 449, 454, 473, 474, 518, 521, 540, 543, 552, 557, 648, 651, 757, 759], "ζ = 1/2": [-347, -347, 70, 70, 90, 90, 108, 108, 121, 121, 124, 124, 154, 154, 187, 187, 210, 210, 222, 222, 233, 233, 248, 248, 253, 253, 274, 274, 293, 293, 320, 320, 350, 350, 362, 362, 399, 399, 433, 433, 452, 452, 473, 473, 520, 520, 540, 540, 554, 554, 651, 651, 758, 758]}, "(ζ, ζ, 0)": {"ζ = 0": [0, 0, 0, 57, 57, 94, 103, 103, 126, 144, 145, 157, 182, 188, 201, 201, 216, 216, 220, 238, 239, 240, 245, 249, 250, 251, 251, 284, 289, 291, 333, 333, 369, 370, 370, 388, 399, 411, 412, 427, 432, 454, 465, 490, 490, 522, 566, 568, 574, 576, 599, 617, 766, 780], "ζ = 1/4*": [-253, -35, -24, 47, 60, 83, 94, 102, 109, 122, 138, 144, 151, 160, 188, 191, 213, 216, 221, 222, 227, 240, 243, 254, 257, 260, 266, 273, 284, 303, 311, 318, 327, 349, 362, 384, 387, 413, 416, 421, 438, 462, 477, 484, 489, 511, 556, 564, 571, 574, 606, 649, 763, 770], "ζ = 1/2": [43, 43, 64, 64, 81, 81, 103, 103, 138, 138, 177, 177, 189, 189, 202, 202, 220, 220, 228, 228, 252, 252, 258, 258, 277, 277, 288, 288, 296, 296, 299, 299, 347, 347, 359, 359, 394, 394, 416, 416, 433, 433, 451, 451, 493, 493, 563, 563, 572, 572, 652, 652, 762, 762]}, "(0, 0, ζ)": {"ζ = 0": [0, 0, 0, 57, 57, 94, 103, 103, 126, 144, 145, 157, 182, 188, 201, 201, 216, 216, 220, 238, 239, 240, 245, 249, 250, 251, 251, 284, 289, 291, 333, 333, 369, 370, 370, 388, 399, 411, 412, 427, 432, 454, 465, 490, 490, 522, 566, 568, 574, 576, 599, 617, 766, 780], "ζ = 1/4*": [26, 26, 54, 55, 56, 100, 100, 103, 131, 145, 145, 148, 167, 177, 195, 195, 224, 224, 233, 236, 237, 240, 240, 244, 244, 253, 253, 282, 286, 290, 335, 335, 368, 368, 373, 386, 403, 409, 410, 427, 432, 433, 489, 489, 491, 522, 566, 567, 574, 574, 602, 614, 769, 778], "ζ = 1/2": [42, 42, 50, 50, 97, 97, 97, 97, 145, 145, 147, 147, 152, 152, 191, 191, 226, 226, 233, 233, 235, 235, 243, 243, 253, 253, 262, 262, 290, 290, 338, 338, 367, 367, 381, 381, 408, 408, 414, 414, 432, 432, 489, 489, 513, 513, 565, 565, 574, 574, 609, 609, 774, 774]}}, "density_of_states": {"bin_width_cm-1": 40, "percent_of_modes": [0, 5, 8, 7, 6, 10, 11, 6, 5, 5, 7, 5, 5, 4, 4, 2, 2, 0, 1, 3], "percent_imaginary": 3.3}, "mean_frequency_cm-1": null, "zero_point_energy_meV_per_atom": null, "vibrational_entropy_J_per_K_mol_atoms": null, "isochoric_heat_capacity_J_per_K_mol_atoms": null}, "ground_state": {"method": "r²SCAN+U", "program": "our DFT code", "energy_above_hull_meV_per_atom": 107, "magnetic_order": "antiferromagnetic"}, "notes_on_the_results": {"notes": ["The imaginary modes weren't calculated again with more k-points, although too few can make one where the bands are steep.", "There are imaginary modes at 4 of the 8 wavevectors that were calculated. The lowest calculated mode is 362i cm⁻¹ at R. It has 95% of its kinetic energy on O. O moves furthest. So the crystal, as calculated, would distort at 0 K.", "The sums over the modes don't count as values, since they need every mode to be real. With every imaginary mode, which is 3.3% of all, taken as a real one of the same size, the sums over the zone give a mean frequency of 318 cm⁻¹, a zero-point energy of 59.1 meV per atom, and at 298 K an entropy of 21.9 and a heat capacity of 20.0 J/(K·mol of atoms). The lowest gap in the spectrum runs from 526 to 540 cm⁻¹.", "It's calculated as a metal, without LO–TO splitting, so if the real crystal has a gap, the top of each band of modes may be too low.", "The forces are those of its calculated antiferromagnetic order at 0 K.", "The remaining notes are on the crystal's structure and ground state.", "The crystal comes out as a metal with its U, which suits insulators: a U favours moments, and an order of charges or orbitals that would open a gap can be missed."]}, "run_times": {"this_property": ["Our DFT code, r²SCAN+U single point, 244 runs (spin-polarised): from 40 s (36 atoms, 96 k-points) to 5.1 min (72 atoms, 48 k-points) on 16 vCPUs (AMD EPYC), summing to 9.8 h.", "phonopy, phonon spectrum and thermal properties from given force constants (18 atoms): 2 s on 4 vCPUs (AMD EPYC).", "phonopy, phonon density of states from given force constants (18 atoms): 2 s on 4 vCPUs (AMD EPYC).", "phonopy, phonon dispersion from given force constants (18 atoms): 2 s on 4 vCPUs (AMD EPYC).", "Together these used 157 vCPU-hours."]}}